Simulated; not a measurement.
{"formula": "VNiIr", "space_group": "Cm", "property": "plasma frequency and Fermi velocity", "method": {"name": "r²SCAN", "program": "The DFT code and BoltzTraP2 26.3.1", "known_error": "In our tests on 28 metals, its plasma frequencies missed the measured ones by 13% in the median and were mostly too high, most of all in the magnets Fe and FeSn, at 1.7 and 2.6 times the measured."}, "notes": ["BoltzTraP2 interpolated the bands from 990 irreducible k-points. The sums over the Fermi surface are at 300 K, without spin–orbit coupling. The plasma frequency is Drude's, unscreened. All electrons are taken to have one mean free path λ, which isn't calculated. Correlations that make electrons heavier are left out.", "These are the figures of the magnetic order that is given, and can change much with that order."], "caution": "The crystal's structure or ground state is in some doubt; see the notes after the results.", "structure": {"cell": {"a": 8.098, "b": 3.715, "c": 5.22, "beta": 106}, "sites": [["V", "2a", 0, 0, 0], ["V", "2a", 0.3156, 0, 0.6177], ["Ni", "2a", 0.3267, 0, 0.1401], ["Ni", "2a", 0.6589, 0, 0.3046], ["Ir", "2a", 0.6633, 0, 0.8186], ["Ir", "2a", 0.9884, 0, 0.4739]], "relaxed_in": "r²SCAN", "starting_structure": "a calculated one from the Alexandria database"}, "values": {"plasma_frequency_eV": 3.03, "rms_fermi_velocity_1e5_m_per_s": 2.46, "resistivity_times_mean_free_path_1e-16_ohm_m2": 14.5, "lowest_plasma_frequency_eV": 2.58, "highest_plasma_frequency_eV": 3.41, "resistivity_times_mean_free_path_along_best_axis_1e-16_ohm_m2": 11.9, "resistivity_times_mean_free_path_along_worst_axis_1e-16_ohm_m2": 19.9}, "ground_state": {"method": "r²SCAN", "program": "dft", "energy_above_hull_meV_per_atom": 36, "magnetic_order": "antiferromagnetic", "kind_of_order_is_decided_in_this_method": false}, "notes_on_the_results": {"notes": ["The plasma frequency is 3.41 eV at 17° from c, 3.06 along b and 2.58 at 17° from the normal to the bc plane, with a root mean square of 3.03. On their own k-mesh, these sums have 0.73 states per eV and atom at the Fermi level.", "The resistivity times λ is 11.9 × 10⁻¹⁶ Ω m² at 15° from c, 13.9 along b and 19.9 at 15° from the normal to the bc plane, with a harmonic mean of 14.5.", "The remaining notes are on the crystal's structure and ground state.", "The magnetic order is undecided, since the lowest states are too close to rank with confidence. Only some starts reach its moments, and DFT often gives such a metal moments that the real one lacks, so this one's may not be real."]}, "run_times": {"this_property": ["r²SCAN single point with band energies, 7 runs (12 atoms, 640 k-points, spin-polarised): from 82 s (bands at 140 k-points) to 1.9 min (bands at 364 k-points) on 16 vCPUs (AMD EPYC), summing to 12 min.", "BoltzTraP2, band interpolation and Boltzmann transport, 3 runs (12 atoms, 24 bands): from 9 s (140 irreducible k-points) to 16 s (990 irreducible k-points) on 4 vCPUs (AMD EPYC), summing to 35 s.", "Together these used 3.2 vCPU-hours."]}}